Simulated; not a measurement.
{"formula": "BaOs2O8", "space_group": "C2/m", "property": "relaxed structure and formation energy", "method": {"name": "r²SCAN+rVV10", "program": "dft", "known_error": "On layered crystals in our tests, it missed measured formation enthalpies by 0.08 eV per atom and volumes by 1.9% on average. Its competing phases and elements may have used any of our builds. Put on one zero, their energies agreed within 0.13 meV per atom in nine of ten, but about one magnetic run in fifty ended in another state."}, "notes": ["The values with spin–orbit coupling rest on a further run, with no atom moved and the spins started along c. All the others leave it out.", "The hull is built from a list of measured and predicted phases of these elements, in the same method. Most of those were relaxed by a learned potential and then loosely by DFT, which in a few left the potential's cell as it was.", "In our tests the cohesive energies of 22 transition metals missed by 0.4 eV per atom on average, and a compound carries its elements' errors in proportion.", "A label such as O1 counts that element's sites, in the structure's order.", "The formation energy is relative to bcc Ba, hcp Os and O₂ molecules.", "Our list of phases has no other structure of this formula, so none was compared.", "Its gap is called direct or indirect in the zone of the magnetic cell, which is twice as large as the crystal's primitive cell and folds its bands.", "r²SCAN+rVV10 can choose the wrong magnetic order, or give one to a crystal that really has none."], "caution": "Some of these results are doubtful; see the notes after them.", "values": {"formation_energy_eV_per_atom": -1.483, "energy_above_hull_meV_per_atom": 56, "cohesive_energy_eV_per_atom": 5.32, "band_gap_eV": 0.34, "gap_is_direct": false, "least_direct_gap_eV": 0.49, "density_g_per_cm3": 6.3, "volume_Å3_per_atom": 15.46, "magnetic_order": "antiferromagnetic", "kind_of_order_is_decided_in_this_method": true, "net_moment_μB_per_formula_unit": 0.0, "formation_energy_with_spin_orbit_eV_per_atom": -1.482, "band_gap_with_spin_orbit_eV": 0.34, "dimensions_of_bonding": 3, "is_polar": false, "nearest_neighbours_Å": {"Os–O": 1.74, "Ba–O": 2.78}, "neighbours": {"Ba": "14 O (2 at 2.78, 4 at 2.80 and 8 at 3.19 Å)", "Os": "4 O at 1.74 Å [OsO₄ tetrahedron, angles 102 to 122°]", "O1": "1 Os at 1.74 Å and 1 Ba at 2.78 Å", "O2": "1 Os at 1.74 Å and 2 Ba at 3.19 Å", "O3": "1 Os at 1.74 Å and 2 Ba at 2.80 and 3.19 Å"}, "shortest_distances_of_other_pairs_Å": {"Os–Os": 3.97, "Ba–Os": 3.99}, "lowest_mixture_of_other_formulas": [{"formula": "OsO4", "space_group": "C2/c", "share_of_atoms": 0.455, "formation_energy_eV_per_atom": -1.022, "structure_is_from": "the Materials Project"}, {"formula": "BaOs2O6", "space_group": "P-1", "share_of_atoms": 0.273, "formation_energy_eV_per_atom": -1.751, "structure_is_by_analogy": true}, {"formula": "Ba2OsO6", "space_group": "P-3m1", "share_of_atoms": 0.273, "formation_energy_eV_per_atom": -2.189, "structure_is_from": "our own calculations"}], "energy_above_that_mixture_meV_per_atom": 56}, "structure": {"cell": {"a": 13.538, "b": 5.701, "c": 4.635, "beta": 108.01}, "sites": [["Ba", "2a", 0, 0, 0], ["Os", "4i", 0.3479, 0, 0.4338], ["O", "4i", 0.2154, 0, 0.2447], ["O", "4i", 0.391, 0, 0.8296], ["O", "8j", 0.1044, 0.2335, 0.6477]], "relaxed_in": "r²SCAN+rVV10", "before_relaxation": {"source": "a calculated one, made by putting other elements into a structure from the Materials Project or the Crystallography Open Database and relaxing it with the learned potential PET-OMat", "space_group": "P-3m1", "cell": {"a": 6.804, "c": 6.58}, "sites": [["Ba", "1a", 0, 0, 0], ["Os", "2d", "1/3", "2/3", 0.3107], ["O", "2d", "1/3", "2/3", 0.5759], ["O", "6i", 0.1923, 0.8077, 0.2188]]}}, "notes_on_the_results": {"notes": ["DFT reaches this structure both by itself and after a learned potential has taken the relaxation's first steps. No distortion of lower symmetry was looked for, except any that an order of spins or orbitals brings, so the crystal may be unstable against one.", "The crystal's relaxation began in space group P-3m1 with 11 atoms in the primitive cell, and didn't keep that symmetry.", "Through its 14 O, Ba shares faces with 2 Ba, edges with 2 Ba and 4 Os, and corners with 6 Os. Through its 4 O, Os shares edges with 2 Ba, and corners with 3 Ba.", "The starting structure's symmetry leaves electrons in a partly filled degenerate level, so strains that split it were tried too, and led to this state.", "In r²SCAN+rVV10, a gap as narrow as this crystal's is often half the real one, or less."]}, "run_times": {"relaxation_and_ground_state": ["r²SCAN+rVV10 single point, 11 runs (11 atoms): from 9 s (175 k-points, light settings) to 30 s (200 k-points, spin-polarised, light settings) on 4 vCPUs (Intel Xeon), summing to 3.4 min.", "r²SCAN+rVV10 single point, 28 runs (spin-polarised): from 3 s (11 atoms, 150 k-points, light settings) to 55 s (44 atoms, 96 k-points, light settings) on 16 vCPUs, summing to 5.5 min.", "r²SCAN+rVV10 relaxation, 9 runs (spin-polarised): from 5 s (11 atoms, 96 k-points, 2 steps) to 2.6 min (22 atoms, 72 k-points, 29 steps) on 16 vCPUs, summing to 5.2 min.", "r²SCAN+rVV10 single point with band energies, 3 runs (22 atoms, spin-polarised): from 13 s (36 k-points, bands at 13 k-points) to 39 s (108 k-points, bands at 139 k-points) on 16 vCPUs (Intel Xeon), summing to 83 s.", "r²SCAN+rVV10+SOC single point with band energies (22 atoms, 36 k-points, bands at 13 k-points): 32 s on 16 vCPUs (Intel Xeon).", "Together these used 3.6 vCPU-hours."]}}